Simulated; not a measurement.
{"material": "amorphous In₃₈Zn₃₄Hf₂₈ oxide", "nominal_atomic_percent": {"Hf": 11.34, "In": 15.38, "O": 59.51, "Zn": 13.77}, "how_its_cells_were_made": "The learned potential PET-MAD-S 1.6 cooled 6 melts of about 102 atoms (starting temperature 3800 to 4400 K) at 85 to 250 K/ps, with its pressure corrected to DFT's, to 45% of their starting temperature, and then to 300 K in a few ps. VASP, in r²SCAN+rVV10 without spin, then relaxed each glass's atoms and volume at 0 K. Springs kept the hot anions from pairing. So fast a quench leaves more disorder than a real glass has, and the composition may really crystallise or unmix.", "cell": "Number 2 of 6. One cell's values scatter about the glass's.", "atoms_in_the_cell": {"Hf": 12, "In": 16, "O": 62, "Zn": 14}, "structure": {"method": "A learned potential's quench, last relaxed in r²SCAN+rVV10 by our DFT code.", "cubic_cell_side_angstrom": 10.979, "positions_angstrom": {"Hf": [[0.59, 2.22, 10.48], [6.58, 7.89, 7.66], [9.1, 4.04, 7.04], [7.87, 6.23, 4.93], [7.55, 3.21, 3.46], [6.36, 0.73, 0.68], [3.66, 9.05, 2.37], [0.86, 7.27, 0.37], [4.78, 5.65, 6.26], [3.83, 3.13, 1.98], [3.55, 0.2, 10.25], [1.06, 9.72, 8.25]], "In": [[3.74, 3.14, 8.11], [10.25, 1.08, 5.19], [7.03, 3.7, 10.17], [8.66, 0.74, 8.63], [1.73, 6.45, 3.46], [0.21, 6.87, 6.43], [5.77, 5.7, 2.23], [6.13, 8.23, 10.86], [9.26, 0.92, 2.25], [8.87, 6.3, 1.5], [2.69, 0.91, 5.4], [7.97, 9.95, 5.61], [1.27, 3.64, 4.95], [5.22, 0.38, 3.95], [6.32, 2.29, 6.24], [4.05, 5.6, 10.18]], "O": [[2.04, 2.59, 1.03], [2.26, 7.72, 1.74], [0.06, 6.03, 2.02], [7.91, 7.93, 6.14], [1.87, 3.19, 9.17], [4.33, 1.29, 8.8], [6.36, 9.52, 4.33], [1.54, 0.43, 9.78], [4.74, 7.77, 6.64], [7.56, 7.93, 9.32], [9.27, 0.07, 6.7], [7.91, 2.35, 7.44], [7.96, 5.19, 3.06], [3.46, 7.65, 4.0], [9.46, 2.45, 3.63], [4.73, 0.75, 6.02], [8.4, 4.53, 8.88], [1.97, 5.96, 10.31], [4.08, 5.0, 1.18], [10.31, 2.05, 8.91], [1.95, 8.26, 7.04], [9.43, 10.49, 3.95], [2.1, 4.29, 3.08], [5.18, 7.75, 1.75], [5.57, 3.68, 2.98], [3.29, 9.83, 8.65], [0.6, 7.98, 4.53], [6.95, 1.45, 4.45], [10.81, 5.23, 7.96], [5.75, 6.2, 4.43], [6.57, 5.92, 6.96], [7.49, 2.17, 1.7], [4.6, 1.75, 0.65], [2.37, 2.69, 6.49], [10.54, 8.43, 7.66], [7.28, 1.55, 10.06], [5.26, 10.45, 2.12], [2.64, 10.5, 1.21], [9.96, 6.79, 10.6], [1.17, 8.74, 10.06], [1.17, 0.19, 6.78], [7.83, 8.06, 1.05], [1.06, 1.51, 4.14], [9.55, 5.67, 5.8], [7.07, 5.34, 0.54], [10.62, 2.94, 6.19], [5.39, 10.21, 10.51], [1.66, 5.61, 5.44], [3.61, 1.75, 3.46], [10.51, 3.79, 0.22], [8.59, 7.61, 3.55], [7.91, 10.55, 1.45], [9.66, 10.13, 9.65], [3.17, 10.16, 4.16], [3.41, 5.53, 7.87], [4.93, 7.35, 9.4], [10.67, 8.87, 1.45], [5.12, 4.0, 9.47], [10.96, 0.91, 1.1], [7.68, 4.02, 5.41], [6.61, 9.94, 7.41], [4.86, 3.69, 6.37]], "Zn": [[3.46, 7.87, 8.2], [9.1, 9.41, 0.37], [5.18, 8.11, 4.76], [0.78, 10.2, 0.43], [1.82, 1.05, 2.37], [0.76, 4.21, 1.64], [1.6, 5.09, 8.56], [9.43, 8.12, 9.13], [2.3, 8.77, 5.23], [10.01, 5.03, 9.78], [7.28, 8.99, 2.67], [4.88, 10.7, 7.7], [0.84, 2.05, 7.63], [10.23, 8.73, 3.38]]}}, "density": {"method": "The volume that VASP's r²SCAN+rVV10 gave after the learned potential's quench.", "known_error": "It was 4% from the measured density (root mean square) in 45 oxide glasses and dense films.", "g_per_cm3": 7.39}, "thermal_conductivity": {"method": "Calculated by the harmonic theory of Allen and Feldman, in r²SCAN+rVV10 without spin, by our plane-wave PAW DFT code. That relaxed the cell's atoms again at its volume, to 0.003 eV/Å, and found its force constants by perturbation theory, at 500 eV and Γ. They were interpolated to 4×4×4 wavevectors, with the long-ranged forces of the Born charges. A mode's diffusivity sums its couplings to the others by the heat flux, and we gave that sum's delta function a Gaussian's standard deviation of 0.93 meV, which is four spacings of the lower half of the modes. The modes have Bose–Einstein statistics, and the structure is frozen at every temperature. Anharmonicity, the long free paths of sound waves, any electrons' heat and a film's interfaces are left out.", "known_error": "It usually reads low, and it failed its check on films. For about 55 bulk oxide glasses at room temperature, it gave a median 0.8 of the measured value, and 0.65 to 1.1 for eight in ten. About a quarter of those were measured as diffusivities, which we multiplied by our own heat capacities. For 19 oxide and nitride films the median was 0.8 too, but that range was 0.5 to 1.6, and it predicted the changes between one laboratory's films no better than assuming none. In–Zn and In–Ga–Zn oxides read 0.45 to 0.75, and no oxide of Hf or Zr could be checked. Other temperatures are nearly unchecked, and the cold values can be much lower still, as Si₃N₄'s was at 100 K.", "at_300_k_w_per_m_k": 0.788, "along_x_y_and_z_at_300_k_w_per_m_k": [0.745, 0.827, 0.792], "by_temperature_w_per_m_k": {"100 K": 0.43, "150 K": 0.571, "200 K": 0.671, "250 K": 0.74, "300 K": 0.788, "400 K": 0.846, "500 K": 0.877, "600 K": 0.895}}, "dielectric_response": {"method": "Perturbation theory in r²SCAN+rVV10 by our DFT code, on a shifted 2×2×2 mesh, with the ions' part from the harmonic modes at Γ. One soft mode can dominate that part in a cell.", "known_error": "These weren't themselves checked against measurements. In 356 oxide cells both constants were a median 2% above those of a method in VASP, whose static constant erred by about 25% against measured oxides. That one was 1.6 to 1.8 times too high for five of nine films with much La or Zr, and only 0.4 to 0.6 of the four highest measured constants, those of Nb₂O₅, SrTa₂O₆, LaLuO₃ and a bismuth borate.", "electronic_dielectric_constant": 4.3, "static_dielectric_constant": 17.1, "mean_born_charges_e": {"Hf": 4.99, "In": 3.31, "O": -2.3, "Zn": 2.13}}, "notes_on_the_results": {"remarks": ["1 of the 6 melts showed Bragg peaks at first, and ended amorphous only when cooled again, faster."]}, "run_times": ["r²SCAN+rVV10 relaxation, perturbation theory with a field and Allen–Feldman sums in our DFT code (104 atoms): 867 s on 16 vCPUs (AMD EPYC)."]}